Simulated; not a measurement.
{"formula": "HfFe6Ge6", "space_group": "Immm", "property": "altermagnetism and spin splitting", "method": {"name": "r²SCAN", "program": "dft", "known_error": "Its classing of a given order agreed with a second analysis for all 137 antiferromagnets in our tests, so it is as sure as the calculated order and structure."}, "notes": ["The values leave out spin–orbit coupling.", "The remaining notes are on the crystal's structure and ground state.", "r²SCAN puts the magnetic metals Cr, Fe and Co too low in energy beside many of their compounds, so one that has been made can seem unstable, most of all where that element is among its competing phases.", "r²SCAN can give a metal moments that are too large, or that the real one lacks, and can choose the wrong order."], "caution": "The crystal's structure or ground state is in some doubt; see the notes after the results.", "structure": {"cell": {"a": 5.071, "b": 8.08, "c": 8.775}, "sites": [["Hf", "2a", 0, 0, 0], ["Fe", "4h", 0, 0.2456, 0.5], ["Fe", "8k", 0.25, 0.25, 0.25], ["Ge", "4g", 0, 0.3411, 0], ["Ge", "4i", 0, 0, 0.3299], ["Ge", "4j", 0.5, 0, 0.1614]], "relaxed_in": "r²SCAN", "starting_structure": "a calculated one from the Alexandria database"}, "values": {"is_altermagnet": false, "largest_spin_moment_within_a_sphere_μB": 2.51, "best_other_order_less_best_altermagnet_meV_per_magnetic_atom": -163}, "measured": ["Measured on HfFe6Ge6 (P6/mmm): ordered moment 1.9 μB (for Fe, at a low temperature, by neutron diffraction, on a powder).", "Measured on HfFe6Ge6 (P6/mmm): ordered moment 1.9 μB (for Fe, powder neutron diffraction at low temperature)."], "ground_state": {"method": "r²SCAN", "program": "dft", "energy_above_hull_meV_per_atom": 17, "magnetic_order": "antiferromagnetic"}, "notes_on_the_results": {"notes": ["In the calculated order, spins are parallel out to 2.54 Å, and opposed in all of the Fe1–Fe1 pairs at 3.97 Å and in all of the Fe2–Fe2 pairs at 4.04 Å. An element's sites are numbered as they come in the structure. The real crystal's pattern can be another.", "It isn't an altermagnet, since a translation takes one spin's atoms to the other's, which makes the two spins' bands the same at every k-point. Of the orders that were searched, the best altermagnet lies 163 meV per Fe higher. That compares the best order of each sort on the structure and k-points of the search's rougher runs, and so leaves out what each gains by relaxing.", "The remaining notes are on the crystal's structure and ground state.", "The crystal lies 17 meV per atom above another structure of this formula, a measured one (COD 1008889) in space group P6/mmm."]}}